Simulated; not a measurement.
{"formula": "SmTiO3Cl", "space_group": "C2/m", "property": "Bader charges", "method": {"name": "r²SCAN, with Bader's analysis of the density", "program": "our DFT code", "known_error": "In our tests on ten compounds of lanthanides with 4f in the core, our DFT code's charge on the lanthanide was 0.03 to 0.08 e higher than VASP's, and no other element's differed by more."}, "notes": ["Sites are numbered by element in the order of the structure's list, and are given only where an element's atoms differ by 0.05 e or more.", "A Bader charge is not an oxidation state: in a salt it's usually smaller, and in an alloy it also counts how the atoms share the space.", "Our own script averages the atoms' charges, and gives any maximum of the density on a bond between two like atoms of a non-metal or metalloid to those atoms.", "The remaining notes are on the crystal's structure and ground state.", "Sm is calculated as trivalent, with its 4f electrons held in the core, so their moment and levels are left out. Its PAW file is pslibrary's, regenerated with an added f projector that was set by agreement with VASP.", "Sm's empty 4f level may really lie below the conduction band, and narrow the gap.", "The gap in r²SCAN is usually too narrow, unless a real 4f level lies inside it."], "values": {"mean_charges_e": {"Sm": 2.21, "Ti": 2.34, "O": -1.26, "Cl": -0.78}, "charges_of_unlike_sites_e": {"O1": -1.28, "O2": -1.26, "O3": -1.23}, "mean_basin_volumes_Å3": {"Sm": 15.9, "Ti": 7.0, "O": 14.0, "Cl": 28.2}}, "structure": {"cell": {"a": 9.767, "b": 3.945, "c": 10.098, "beta": 106.68}, "sites": [["Sm", "4i", 0.22, 0, 0.2055], ["Ti", "4i", 0.3794, 0, 0.5659], ["O", "4i", 0.1682, 0, 0.4385], ["O", "4i", 0.3519, 0, 0.7408], ["O", "4i", 0.4235, 0, 0.3793], ["Cl", "4i", 0.1124, 0, 0.9033]], "relaxed_in": "r²SCAN", "starting_structure": "a measured one from the Crystallography Open Database"}, "ground_state": {"method": "r²SCAN", "program": "our DFT code", "energy_above_hull_meV_per_atom": 0, "magnetic_order_without_4f_moments": "none"}, "run_times": {"this_property": ["Our DFT code, r²SCAN single point with Bader charges (12 atoms, 200 k-points): 13 s on 4 vCPUs (AMD EPYC)."]}}